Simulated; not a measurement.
{"formula": "Ba8PdZn2", "space_group": "C2/m", "property": "Bader charges", "method": {"name": "r²SCAN+rVV10, with Bader's analysis of the density", "program": "our DFT code", "known_error": "In our tests on over 100 crystals, our DFT code's and VASP's mean charges of an element differed by 0.01 e in the median, and by about 0.3 e at most, in perchlorates, where our DFT code's match a calculation with all the electrons."}, "notes": ["Sites are numbered by element in the order of the structure's list, and are given only where an element's atoms differ by 0.05 e or more.", "A Bader charge is not an oxidation state: in a salt it's usually smaller, and in an alloy it also counts how the atoms share the space.", "Our own script averages the atoms' charges, and gives any maximum of the density on a bond between two like atoms of a non-metal or metalloid to those atoms.", "The remaining notes are on the crystal's structure and ground state.", "r²SCAN+rVV10 can give a metal moments that are too large, or that the real one lacks, and can choose the wrong order."], "caution": "Some of these results are doubtful; see the notes after them.", "values": {"mean_charges_e": null}, "structure": {"cell": {"a": 15.651, "b": 8.398, "c": 8.474, "beta": 90.55}, "sites": [["Ba", "4i", 0.1972, 0, 0.1057], ["Ba", "4i", 0.2918, 0, 0.594], ["Ba", "8j", 0.0378, 0.2511, 0.7477], ["Pd", "2a", 0, 0, 0], ["Zn", "4i", 0.0878, 0, 0.4569]], "relaxed_in": "r²SCAN+rVV10", "starting_structure": "a calculated one from the Alexandria database"}, "ground_state": {"method": "r²SCAN+rVV10", "program": "our DFT code", "energy_above_hull_meV_per_atom": 63, "magnetic_order": "ferrimagnetic", "kind_of_order_is_decided_in_this_method": false}, "notes_on_the_results": {"notes": ["A run for this analysis departs from the ground state's: a moment differs by 1.52 μB. So one of the two isn't converged, or they are in different states. For that reason its figures, which follow, don't count as the crystal's values.", "Bader charges, in e, as each element's mean: Ba +0.59, Pd −1.70 and Zn −1.43.", "The density has maxima away from the nuclei, whose 0.14 electrons per formula unit belong to no atom.", "Where an element's atoms differ, their charges by site are: Ba1 +0.58, Ba2 +0.55 and Ba3 +0.61.", "The atoms' regions have mean volumes, in Å³, of: Ba 52.4, Pd 42.0 and Zn 46.2.", "The remaining notes are on the crystal's structure and ground state.", "The magnetic order is undecided, since a rougher run with opposed spins, which are slight within the atomic spheres, ended near or below parallel spins and wasn't followed up."]}, "run_times": {"this_property": ["Our DFT code, r²SCAN+rVV10 single point with Bader charges (11 atoms, 180 k-points, spin-polarised): 15 min on 16 vCPUs (AMD EPYC)."]}}